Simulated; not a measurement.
{"formula": "Li3PoO3(OH)", "space_group": "P2_1/m", "property": "one free layer's structure and bands, and the energy to peel it off the crystal", "method": {"name": "r²SCAN+rVV10, with HSE06 for the gap that is marked so", "program": "dft", "known_error": "In our tests its exfoliation energies lay within the wide scatter of measurements for three crystals and 35% under the one measurement for a fourth, the gaps of 11 monolayers were on average a fifth narrower than tunnelling spectra give on a substrate (which itself narrows them), and the ionisation energies of three dichalcogenides were within 0.15 eV of the usual values on a substrate, so that with the narrow gaps their affinities came out 0.4 to 0.6 eV too large, while wide-gap BN's ionisation energy was 1.5 eV too small. Those tests were all without HSE06."}, "notes": ["The layers touch through hydrogen atoms and may be held by hydrogen bonds, which hold none of the crystals in our tests.", "X lies along the layer's a, and Y along its b.", "The layer's other figures leave out spin–orbit coupling.", "The shortest contact between the crystal's layers is O–H.", "The layer was relaxed with about 14 Å of vacuum between its images, keeping its symmetry, and wasn't tested for distortions or unstable vibrations. Its cell is converged to about 0.3% by its stress, with any steps made between relaxations in fixed cells.", "The space group and the ground state are the bulk crystal's, as are the sizes of the errors in the later notes, though their warnings about the method hold for the layer too.", "The remaining notes are on the crystal's structure and ground state.", "Nearly all the compounds of Po from which the hull is built are copies of like elements' compounds, so a missing competing phase is likelier than usual.", "Without spin–orbit coupling, the gap in r²SCAN+rVV10 of a compound of Pb, Bi or Po can be far wider than the real one, as it is in PbTe and Bi₂Te₃.", "With spin–orbit coupling a gap in r²SCAN+rVV10 is usually too narrow, so it needn't be nearer the real one than the gap without."], "caution": "Some of these results are doubtful; see the notes after them.", "structure": {"free_layer": {"layer_group_in_its_standard_setting": "p2_1/m11", "cell": {"a": 5.479, "b": 6.312, "gamma": 90.0}, "columns": ["element", "x", "y", "height_Å"], "atoms": [["Li", 0.3483, 0.75, -0.94], ["Li", 0.8218, 0.5157, -0.889], ["Li", 0.8218, 0.9843, -0.889], ["Li", 0.1782, 0.0157, 0.889], ["Li", 0.1782, 0.4843, 0.889], ["Li", 0.6516, 0.25, 0.94], ["Po", 0.3332, 0.25, -2.037], ["Po", 0.6668, 0.75, 2.037], ["O", 0.6613, 0.75, -1.719], ["O", 0.1712, 0.0157, -1.102], ["O", 0.1712, 0.4843, -1.102], ["O", 0.6458, 0.25, -1.077], ["O", 0.3542, 0.75, 1.077], ["O", 0.8288, 0.5157, 1.102], ["O", 0.8288, 0.9843, 1.102], ["O", 0.3387, 0.25, 1.719], ["H", 0.6999, 0.75, -2.654], ["H", 0.3001, 0.25, 2.654]], "relaxed_in": "r²SCAN+rVV10"}, "bulk_crystal": {"cell": {"a": 5.493, "b": 6.33, "c": 6.181, "beta": 111.65}, "sites": [["Li", "2e", 0.1973, 0.25, 0.1404], ["Li", "4f", 0.2598, 0.5132, 0.8507], ["Po", "2e", 0.6823, 0.25, 0.6308], ["O", "2e", 0.0672, 0.25, 0.8065], ["O", "2e", 0.9569, 0.25, 0.2986], ["O", "4f", 0.409, 0.512, 0.1991], ["H", "2e", 0.0593, 0.25, 0.4635]], "relaxed_in": "r²SCAN+rVV10", "starting_structure": "a guess, made by putting other elements into another crystal's structure, with its cell estimated from like compounds, by learned potentials and a fit to DFT's volumes"}}, "values": {"exfoliation_energy_meV_per_Å2": 36.0, "exfoliation_energy_meV_per_atom": 70, "exfoliation_energy_without_relaxing_the_layer_meV_per_Å2": 45.5, "layer_band_gap_eV": 4.22, "layer_gap_is_direct": false, "layer_least_direct_gap_eV": 4.37, "layer_valence_top_at": "Γ", "layer_conduction_bottom_at": "X", "layer_band_gap_hse06_eV": 4.86, "layer_band_gap_with_spin_orbit_eV": 4.0, "layer_ionisation_energy_eV": 4.96, "layer_electron_affinity_eV": 0.74, "layer_magnetic_order": "none", "layer_thickness_between_outermost_nuclei_Å": 5.31, "layer_strain_when_freed_percent": {"least": -0.3, "greatest": -0.2}, "layer_spacing_in_the_crystal_Å": 5.74, "shortest_contact_between_layers_Å": 2.1}, "ground_state": {"method": "r²SCAN+rVV10", "program": "dft", "energy_above_hull_meV_per_atom": 0, "magnetic_order": "none"}, "notes_on_the_results": {"notes": ["Where the edges lie is less sure than the gap, since other valleys may come close.", "In HSE06, by the DFT code, at the same positions and without spin–orbit coupling, the layer's gap is 4.86 eV, direct or nearly so. The crystal's gap in HSE06 is 4.77 eV.", "In the DFT code's r²SCAN+rVV10, the layer's gap is 4.00 eV with spin–orbit coupling and 4.22 eV without."]}, "run_times": {"this_property": ["r²SCAN+rVV10 single point, 6 runs (18 atoms): from 23 s (100 k-points) to 71 s (20 k-points, cell with vacuum) on 4 vCPUs (Intel Xeon), summing to 4.5 min.", "r²SCAN+rVV10 single point, 5 runs (18 atoms, 100 k-points): 5 to 11 s each on 16 vCPUs, summing to 37 s.", "r²SCAN+rVV10 relaxation in a fixed cell, 5 runs (18 atoms): from 44 s (20 k-points, cell with vacuum, 4 steps) to 2.3 min (20 k-points, cell with vacuum, 5 steps) on 16 vCPUs, summing to 6.7 min.", "r²SCAN+rVV10 single point with band energies, 4 runs (18 atoms, cell with vacuum): from 18 s (20 k-points, bands at 51 k-points) to 23 s (16 k-points, bands at 33 k-points) on 16 vCPUs (AMD EPYC), summing to 81 s.", "HSE06 single point with band energies (18 atoms, 12 k-points, bands at 5 k-points, cell with vacuum): 38 s on 32 vCPUs (Intel Xeon).", "HSE06 single point with band energies (18 atoms, 24 k-points, bands at 6 k-points): 44 s on 16 vCPUs (Intel Xeon).", "r²SCAN+rVV10+SOC single point with band energies, 2 runs (18 atoms, 12 k-points, cell with vacuum): 91 s (bands at 14 k-points) and 3.7 min (with a search for the band edges over many further k-points) on 16 vCPUs (Intel Xeon).", "Together these used 4.5 vCPU-hours."]}}